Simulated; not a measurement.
{"formula": "Cu3Mo2O8(OH)2", "space_group": "P2_1/c", "property": "magnetic ground state among collinear orders", "method": {"name": "r²SCAN", "program": "dft", "known_error": "On insulators without a U in our tests, it told rightly whether a magnet has a net moment or is an antiferromagnet in 124 of 135, missed measured ordered moments by 0.4 μB on average, and gave an order to 9 of 22 that really have none. Its competing phases and elements may have used any of our builds. Put on one zero, their energies agreed within 0.13 meV per atom in nine of ten, but about one magnetic run in fifty ended in another state."}, "notes": ["The moments are spins alone, and a site's is that within a sphere whose radius is about 0.4 of its atom's shortest bond.", "A label such as Cu1 counts that element's sites, in the structure's order."], "caution": "Some of these results are doubtful; see the notes after them.", "values": {"magnetic_order": "ferrimagnetic", "kind_of_order_is_decided_in_this_method": false, "net_moment_μB_per_formula_unit": 1.0, "magnetisation_T": 0.056, "site_moments_μB": {"Cu1": 0.69, "Cu2": [0.7, -0.7], "O1": [0.05, -0.05], "O2": 0.03, "O3": 0.05, "O5": [0.04, -0.04]}, "list_of_orders": [{"order": "the ground state's order (spins opposed in all of the Cu2–Cu2 pairs at 3.01 Å, half of the Cu1–Cu2 pairs at 3.17 Å, none of the Cu2–Cu2 pairs at 5.65 Å and half of the Cu1–Cu2 pairs at 5.99 Å)", "energy_meV_per_magnetic_atom": -1.3}, {"order": "spins opposed in none of the Cu2–Cu2 pairs at 3.01 Å, all of the Cu1–Cu2 pairs at 3.17 Å, none of the Cu2–Cu2 pairs at 5.65 Å and all of the Cu1–Cu2 pairs at 5.99 Å", "energy_meV_per_magnetic_atom": -1.0}, {"order": "spins opposed in half of the Cu2–Cu2 pairs at 3.01 Å, 3/4 of the Cu1–Cu2 pairs at 3.17 Å, half of the Cu2–Cu2 pairs at 5.65 Å and 3/4 of the Cu1–Cu2 pairs at 5.99 Å", "energy_meV_per_magnetic_atom": -0.9}, {"order": "parallel spins", "energy_meV_per_magnetic_atom": 0}]}, "structure": {"cell": {"a": 5.398, "b": 13.956, "c": 7.19, "beta": 129.6}, "sites": [["Cu", "2a", 0, 0, 0], ["Cu", "4e", 0.3763, 0.0944, 0.517], ["Mo", "4e", 0.4196, 0.654, 0.3764], ["O", "4e", 0.0387, 0.629, 0.0881], ["O", "4e", 0.2113, 0.5303, 0.8424], ["O", "4e", 0.2647, 0.1129, 0.12], ["O", "4e", 0.4409, 0.5911, 0.5963], ["O", "4e", 0.4554, 0.7224, 0.937], ["H", "4e", 0.0874, 0.5674, 0.8735]], "relaxed_in": "r²SCAN", "starting_structure": "a measured one from the Crystallography Open Database"}, "ground_state": {"method": "r²SCAN", "program": "dft", "energy_above_hull_meV_per_atom": 0}, "notes_on_the_results": {"notes": ["By their coarse meshes of k-points, the list's energies can be several meV off.", "The magnetic order is undecided, since most of the net moment is that of Cu spins, alone or in chains or layers, on which the other spins' couplings largely cancel, and no order was obtained that differs only in that these alternate. The values are for the one that ends lowest. Spins are opposed in all of the Cu2–Cu2 pairs at 3.03 Å and in half of the Cu1–Cu2 pairs at 3.17 Å.", "This is the lowest state found from 20 collinear starts. The list's distances and energies, per Cu, are from rougher runs with fewer k-points, on the structure relaxed from parallel spins. With the two compared states relaxed and with the full k-points, this state lies 2.4 meV per Cu below parallel spins. The list leaves out further states, from −0.9 up.", "In its magnetic order, a distortion shifts atoms by up to 0.01 Å, which is averaged out in the structure that is given.", "Without a U, the gap in r²SCAN of a compound with moments on an open d shell can be several times too narrow."]}}